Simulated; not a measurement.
{"formula": "Ni5CuIn2", "space_group": "Pbam", "property": "electric field gradients and quadrupole couplings", "method": {"name": "r²SCAN", "program": "our DFT code", "known_error": "In our tests on 74 crystals, none a known magnet or with a U, 83 quadrupole couplings lay typically 10% from the measured ones, but small ones can be far off, and in four salts with nearly degenerate d orbitals Fe's Mössbauer splittings were mostly 1.6 to 3 times too large."}, "notes": ["The gradients are for atoms at rest. Vzz is the tensor's principal value of largest size. A coupling is the size of eQVzz/h, for the isotope's tabulated quadrupole moment Q (Stone, IAEA, INDC(NDS)-0833, 2021). A site's number counts its element's sites in the structure's order.", "Spin–orbit coupling is left out, which can move the gradients at and beside In. In our tests it moved some heavy elements' by next to nothing, and Bi's in Bi₂Se₃ by over half.", "The gradients are those of the magnetic state, whose order, uneven filling of the orbitals or slight distortion can give a site a gradient or an asymmetry that the structure's symmetry forbids. Where it makes a site's atoms differ, the largest is given. An NQR line leaves out the hyperfine field of that order, which would split it."], "caution": "Some of these results are doubtful; see the notes after them.", "structure": {"cell": {"a": 5.22, "b": 10.437, "c": 3.749}, "sites": [["Ni", "2a", 0, 0, 0], ["Ni", "4g", 0.0137, 0.2491, 0], ["Ni", "4h", 0.2406, 0.6237, 0.5], ["Cu", "2c", 0, 0.5, 0], ["In", "4h", 0.2382, 0.8725, 0.5]], "relaxed_in": "r²SCAN", "starting_structure": "a guess, made by putting other elements into a known structure and scaling its cell"}, "values": {"sites": {"Ni1": {"Vzz_1e21_V_per_m2": -2.15, "asymmetry": 0.77, "isotope": "61Ni", "quadrupole_coupling_size_MHz": 8.42, "highest_NQR_line_MHz": 4.61}, "Ni2": {"Vzz_1e21_V_per_m2": -1.91, "asymmetry": 0.25, "isotope": "61Ni", "quadrupole_coupling_size_MHz": 7.49, "highest_NQR_line_MHz": 3.78}, "Ni3": {"Vzz_1e21_V_per_m2": -2.34, "asymmetry": 0.35, "isotope": "61Ni", "quadrupole_coupling_size_MHz": 9.16, "highest_NQR_line_MHz": 4.67}, "Cu": {"Vzz_1e21_V_per_m2": -3.33, "asymmetry": 0.16, "Vzz_axis": "at 46° to its shortest bond (to Ni)", "isotope": "63Cu", "quadrupole_coupling_size_MHz": 17.7, "highest_NQR_line_MHz": 8.9}, "In": {"Vzz_1e21_V_per_m2": -0.76, "asymmetry": 0.28, "isotope": "115In", "quadrupole_coupling_size_MHz": 14.3, "highest_NQR_line_MHz": 2.36}}}, "ground_state": {"method": "r²SCAN", "program": "our DFT code", "energy_above_hull_meV_per_atom": 72, "magnetic_order": "ferromagnetic", "kind_of_order_is_decided_in_this_method": false}, "notes_on_the_results": {"notes": ["By Löwdin's projections, Cu's d orbitals hold 9.74 electrons, and dxy + dx²−y² − (dxz + dyz)/2 − dz² is −0.02, with z along the axis of Vzz. These counts move charge from anions to cations, so they compare only between sites with like neighbours, and to about 0.03 electron. A positive imbalance makes Vzz more positive, but uneven p orbitals, which aren't counted, often outweigh it.", "The gradient at Ni1, Ni2 and Ni3 is less sure than the known error says. In our repeats of gradients over 0.3 × 10²¹ V/m² that passed our other checks, our DFT code's and VASP's sizes differed by over a quarter at 17 of 48 sites of Ni and 12 of 44 of Ir, against 4% of all others.", "At Ni1, Ni2, Ni3 and In, a coarser mesh of k-points may change the gradient by up to a quarter, or by 0.04 × 10²¹ V/m² where it is small.", "The remaining notes are on the crystal's structure and ground state.", "The magnetic order is undecided, since the lowest states are too close to rank with confidence. DFT often gives a metal weak moments that the real one lacks, so this one's may not be real."]}, "run_times": {"this_property": ["Our DFT code, r²SCAN single point with electric field gradients, 2 runs (16 atoms, spin-polarised): 64 s (420 k-points) and 4.5 min (900 k-points) on 16 vCPUs.", "Our DFT code, r²SCAN single point (16 atoms, 420 k-points, spin-polarised): 1.8 min on 16 vCPUs (Intel Xeon).", "Together these used 2.0 vCPU-hours."]}}